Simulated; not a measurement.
{"formula": "K5Te3", "space_group": "I4/m", "property": "effective masses", "method": {"name": "r²SCAN+rVV10 without spin–orbit coupling or phonons, as the bare bands' conductivity masses, averaged over each edge's carriers at 300 K", "program": "The DFT code and BoltzTraP2 26.3.1"}, "notes": ["A carrier's mass is the harmonic mean over directions.", "The distance to the next band is the least at one k-point, among the states within 0.1 eV of the edge.", "A density-of-states mass gives the effective density of states at 300 K, and can lie under the conductivity mass where a band isn't parabolic.", "Spin–orbit coupling on its heavy atoms can change the masses markedly.", "Values are capped at 50 mₑ. A heavier mass is only rough, and the interpolation's noise can make it far too light.", "Coordinates of k are in the reciprocal axes of the conventional cell."], "caution": "Some of these results are doubtful; see the notes after them.", "structure": {"cell": {"a": 13.618, "c": 6.384}, "sites": [["K", "4d", 0, 0.5, 0.25], ["K", "8h", 0.088, 0.2191, 0], ["K", "8h", 0.2749, 0.4094, 0], ["Te", "4e", 0, 0, 0.2797], ["Te", "8h", 0.1558, 0.6561, 0]], "relaxed_in": "r²SCAN+rVV10", "starting_structure": "a measured one from the Crystallography Open Database"}, "values": {"electron_mass_mₑ": 0.24, "electron_masses_by_direction_mₑ": {"in the ab plane": "over 50", "along c": 0.079}, "electron_density_of_states_mass_mₑ": 3.0, "effective_density_of_conduction_states_at_300_K_per_cm3": 1.3e+20, "conduction_bottom_at": "zone-boundary point k = (0.5, 0, 0.5)", "distance_to_the_next_conduction_band_eV": 3.37, "hole_mass_mₑ": 4.3, "hole_masses_by_direction_mₑ": {"in the ab plane": 5.9, "along c": 2.8}, "hole_density_of_states_mass_mₑ": 3.9, "effective_density_of_valence_states_at_300_K_per_cm3": 1.9e+20, "valence_top_at": "zone-boundary point k = (1, 0, 0)", "distance_to_the_next_valence_band_eV": 0.0}, "ground_state": {"method": "r²SCAN+rVV10", "program": "dft", "energy_above_hull_meV_per_atom": 0, "magnetic_order": "none"}, "notes_on_the_results": {"notes": ["Electrons, whose edge lies at the zone-boundary point k = (0.5, 0, 0.5): 4500 mₑ in the ab plane and 0.079 along c, with a harmonic mean of 0.24. Their density-of-states mass, with all bands and valleys, is 3.03 mₑ. At the edge's own wavevector, the next band lies 3.67 eV higher. Among the states within 0.1 eV of the edge, that vertical distance falls to about 3.37 eV.", "The gap of these bands, 0.40 eV, is well under HSE06's with spin–orbit coupling, 0.77, so a light band's mass is probably too light.", "The remaining notes are on the crystal's structure and ground state.", "In r²SCAN+rVV10, a gap as narrow as this crystal's is often half the real one, or less."], "on_the_method": {"known_error": "We have no test on bands as narrow as its holes', whose masses depend strongly on the functional, and whose real carriers often hop as small polarons."}}, "run_times": {"this_property": ["r²SCAN+rVV10 single point with band energies, 6 runs (16 atoms, 45 k-points): from 9 s (bands at 15 k-points) to 46 s (bands at 320 k-points) on 16 vCPUs (AMD EPYC), summing to 3.0 min.", "r²SCAN+rVV10 single point with band energies (16 atoms, 45 k-points, bands at 1 k-point): 13 s on 4 vCPUs (AMD EPYC).", "BoltzTraP2, band interpolation and Boltzmann transport (16 atoms, 9 bands, 612 irreducible k-points): 10 s on 4 vCPUs (AMD EPYC).", "Together these used 49 vCPU-minutes."]}}